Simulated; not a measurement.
{"formula": "TiV2Al", "space_group": "F-43m", "property": "relaxed structure and formation energy", "method": {"name": "r²SCAN", "program": "dft", "known_error": "On magnetic metals in our tests, it missed measured formation enthalpies by 0.08 eV per atom and volumes by 2% on average. Its competing phases and elements may have used any of our builds. Put on one zero, their energies agreed within 0.13 meV per atom in nine of ten, but about one magnetic run in fifty ended in another state."}, "notes": ["A learned potential took the relaxation's first steps, and DFT finished it. No distortion of lower symmetry was looked for, except any that an order of spins or orbitals brings, so the crystal may be unstable against one.", "The hull is built from a list of measured and predicted phases of these elements, in the same method. Most of those were relaxed by a learned potential and then loosely by DFT, which in a few left the potential's cell as it was.", "In our tests the cohesive energies of 22 transition metals missed by 0.4 eV per atom on average, and a compound carries its elements' errors in proportion.", "The states at the Fermi level are averaged over about 0.1 eV.", "A label such as V1 counts that element's sites, in the structure's order.", "The formation energy is relative to ω-Ti (lower in r²SCAN than its usual form), bcc V and fcc Al.", "r²SCAN can give a metal moments that are too large, or that the real one lacks, and can choose the wrong order.", "r²SCAN's large moments on V made several metals' volumes over 5% too large in our tests."], "caution": "Some of these results are doubtful; see the notes after them.", "values": {"formation_energy_eV_per_atom": -0.249, "energy_above_hull_meV_per_atom": 35, "cohesive_energy_eV_per_atom": 4.65, "band_gap_eV": 0.0, "states_at_fermi_level_per_eV_per_atom": 0.83, "unenhanced_sommerfeld_coefficient_mJ_per_K2_per_mol_of_atoms": 1.95, "density_g_per_cm3": 4.83, "volume_Å3_per_atom": 15.18, "magnetic_order": "ferrimagnetic", "kind_of_order_is_decided_in_this_method": true, "net_moment_μB_per_formula_unit": 0.12, "dimensions_of_bonding": 3, "is_polar": false, "nearest_neighbours_Å": {"Ti–Al": 2.7, "Ti–V": 2.7, "V–V": 2.7}, "neighbours": {"Ti": "10 V (4 at 2.70 and 6 at 3.12 Å) and 4 Al at 2.70 Å", "V1": "4 V at 2.70 Å, 4 Al at 2.70 Å and 6 Ti at 3.12 Å", "V2": "4 Ti at 2.70 Å, 4 V at 2.70 Å and 6 Al at 3.12 Å", "Al": "4 Ti at 2.70 Å and 10 V (4 at 2.70 and 6 at 3.12 Å)"}, "lowest_mixture_of_other_formulas": [{"formula": "V3Al", "space_group": "Fm-3m", "share_of_atoms": 0.667, "formation_energy_eV_per_atom": -0.278, "structure_is_from": "our own calculations"}, {"formula": "Ti3Al", "space_group": "P6_3/mmc", "share_of_atoms": 0.333, "formation_energy_eV_per_atom": -0.296, "structure_is_from": "the Materials Project"}], "energy_above_that_mixture_meV_per_atom": 35}, "structure": {"cell": {"a": 6.24}, "sites": [["Ti", "4a", 0, 0, 0], ["V", "4b", 0.5, 0.5, 0.5], ["V", "4c", 0.25, 0.25, 0.25], ["Al", "4d", 0.75, 0.75, 0.75]], "relaxed_in": "r²SCAN", "before_relaxation": {"source": "a calculated one from the Open Quantum Materials Database", "space_group": "F-43m", "cell": {"a": 6.161}, "sites": [["Ti", "4a", 0, 0, 0], ["V", "4b", 0.5, 0.5, 0.5], ["V", "4c", 0.25, 0.25, 0.25], ["Al", "4d", 0.75, 0.75, 0.75]]}}, "notes_on_the_results": {"notes": ["Another structure of this formula, one built by analogy with a form of Mn₂TiAl, in space group Fm-3m, lies 3 meV per atom above the crystal, which counts as a tie, and has nearly the same volume."]}, "run_times": {"relaxation_and_ground_state": ["The learned potential PET-OMat, first guess at the structure, which DFT may not use (4 atoms): 10 s on 4 vCPUs (AMD EPYC).", "r²SCAN single point (4 atoms, 6×6×6 k-mesh, spin-polarised): 13 s on 4 vCPUs (AMD EPYC).", "r²SCAN relaxation (4 atoms, 9×9×9 k-mesh, spin-polarised, 5 steps): 12 s on 4 vCPUs (AMD EPYC).", "r²SCAN relaxation, 2 runs (spin-polarised): 12 s (4 atoms, 15×15×15 k-mesh, 4 steps) and 13 s (8 atoms, 338 k-points, 7 steps) on 16 vCPUs (AMD EPYC).", "r²SCAN single point, 9 runs (light settings): from 5 s (4 atoms, 9×9×9 k-mesh, spin-polarised) to 25 s (16 atoms, 256 k-points, spin-polarised) on 4 vCPUs (AMD EPYC), summing to 1.9 min.", "r²SCAN single point, 2 runs (spin-polarised): 11 s (8 atoms, 864 k-points) and 13 s (16 atoms, 256 k-points, light settings) on 16 vCPUs (AMD EPYC).", "r²SCAN single point with band energies, 2 runs (4 atoms, 15×15×15 k-mesh, spin-polarised): 16 s (bands at 10 k-points) and 23 s (bands at 132 k-points) on 4 vCPUs (AMD EPYC).", "Together these used 26 vCPU-minutes."]}}